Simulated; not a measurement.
{"formula": "MnNb2S6", "space_group": "C2/m", "property": "refractive index and optical absorption", "method": {"name": "r²SCAN+rVV10 by independent particles, moved to HSE06's gap, without excitons, local fields, phonons or spin–orbit coupling", "program": "dft", "known_error": "We have no test on magnets, and in our tests on 54 other crystals with direct gaps over 1.2 eV, it missed the refractive index measured below the gap by 3% on average."}, "notes": ["HSE06 can hold up moments and open a false gap in a compound that is really a metal, as many with one d electron or a mixed valence are.", "The onsets share the error of HSE06's gap. In our tests on 44 magnetic insulators of 3d metals, HSE06 missed the measured gap, mostly an edge of absorption, by 0.7 eV on average, and was usually too wide.", "The remaining notes are on the crystal's structure and ground state.", "r²SCAN+rVV10 can choose the wrong magnetic order, or give one to a crystal that really has none."], "caution": "Some of these results are doubtful; see the notes after them.", "structure": {"cell": {"a": 12.068, "b": 3.291, "c": 9.931, "beta": 117.37}, "sites": [["Mn", "2a", 0, 0, 0], ["Nb", "4i", 0.3208, 0, 0.7106], ["S", "4i", 0.0063, 0, 0.2331], ["S", "4i", 0.2121, 0, 0.1227], ["S", "4i", 0.3367, 0, 0.458]], "relaxed_in": "r²SCAN+rVV10", "starting_structure": "a calculated one from the Alexandria database"}, "values": {"refractive_index_at_long_wavelengths": 4.48, "electronic_permittivity": 20.1, "refractive_index_at_589_nm": 3.43, "refractive_index_at_589_nm_by_polarisation": {"nearly perpendicular to the ac plane": 2.86, "at 18° from a": 3.31, "at 45° from c": 4.2}, "birefringence_at_long_wavelengths": 2.732, "birefringence_at_589_nm": 1.335, "abbe_number": null, "onset_of_direct_absorption_at_1_per_μm_eV": 0.45, "onset_above_band_gap_eV": 0.35, "onset_of_direct_absorption_at_10_per_μm_eV": 0.77, "direct_absorption_at_589_nm_per_μm": 24, "efficiency_of_an_ideal_solar_cell_0.5_μm_thick_by_direct_absorption_percent": 0.2}, "ground_state": {"method": "r²SCAN+rVV10", "program": "dft", "energy_above_hull_meV_per_atom": 77, "magnetic_order": "antiferromagnetic"}, "notes_on_the_results": {"notes": ["Every transition is moved up by 0.26 eV, which makes the least direct gap 0.45 eV, as in HSE06. The band gap in HSE06 is 0.10 eV, and without phonons nothing is absorbed between the two.", "The transition across r²SCAN+rVV10's least direct gap is weak: its Kane energy 2|p|²/m is 0.88 eV, as a mean over polarisations. No transition at that point up to 3.0 eV higher has a mean Kane energy of 1 eV.", "Some polarisation reaches 1 per μm at 0.45 eV, and at 0.95 eV all of them do, a spread of 0.50 eV. The first polarisation lies along b and the last at 17° from a, 90° apart.", "Up to 7 eV, the mean ε₂, smoothed, has peaks of 13 at 1.0 eV, 11 at 2.4 eV and 13 at 5.3 eV.", "Light of 589 nm lies above the direct gap, so the index there is the real part of a complex one, which we haven't tested and which can change fast with the wavelength. The mean index doesn't rise from 656 nm to 486, where it is 3.52 and 3.15, so it has no Abbe number.", "Sunlight (AM1.5G) offers 69.0 mA/cm² above the band gap of 0.10 eV, of which a film 500 nm thick on a mirror, with no reflection at its front, absorbs 66.8 by direct transitions. With only the radiative loss of a perfect absorber with that gap, a film's efficiency would be 0.2%. That is as uncertain as the absorption near the edge.", "The shift exceeds the gap that it corrects, so the strength of the absorption near the edge is uncertain. Where that absorption is strong, the index is uncertain too, even at long wavelengths. In a magnet one shift for all transitions is crude, and those within an ion's own shell, which colour many such crystals, are missing. Local fields would lower the index and the absorption most for light polarised perpendicular to its layers. In our tests on four layered semiconductors, that index less the one within the layers was 0.2 to 0.6 too high, so a large birefringence may be half the real one, and a small one many times too small or of the wrong sign.", "The remaining notes are on the crystal's structure and ground state.", "Calculated moments can open a gap as narrow as this crystal's in one that is really a metal, as r²SCAN's do in TaSe₂, though a real gap may also be wider."]}, "run_times": {"this_property": ["HSE06 single point with band energies, 3 runs (18 atoms, 24 k-points, spin-polarised): from 67 s (bands at 14 k-points) to 93 s (bands at 15 k-points) on 16 vCPUs (AMD EPYC), summing to 4.0 min.", "PBEsol+U single point, 2 runs (18 atoms, 8 k-points, spin-polarised): 9 to 21 s each on 4 vCPUs (AMD EPYC).", "PBEsol+U search for the lowest filling of the orbitals (18 atoms, 8 k-points, spin-polarised, light settings): 2.1 min on 4 vCPUs (AMD EPYC).", "HSE06 single point with band energies (18 atoms, 24 k-points, bands at 5 k-points, spin-polarised): 13 min on 16 vCPUs (AMD EPYC).", "r²SCAN+rVV10 single point with independent-particle optics, 2 runs (18 atoms, 120 k-points, spin-polarised): 46 s (1 k-point for the optics, 52 empty bands) and 81 min (98 empty bands) on 16 vCPUs (AMD EPYC).", "Together these used 26 vCPU-hours."]}}